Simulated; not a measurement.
{"formula": "C3H9Cl2N5", "space_group": "P-1", "property": "relaxed structure and formation energy", "method": {"name": "r²SCAN+rVV10", "program": "dft", "known_error": "On molecular and organic crystals with hydrogen in our tests, none with a Hubbard U, it put 14 formation energies 0.1 eV per atom below their measured enthalpies, and made volumes 5% too small, on average. Its competing phases and elements may have used any of our builds. Put on one zero, their energies agreed within 0.13 meV per atom in nine of ten, but about one magnetic run in fifty ended in another state."}, "notes": ["The hull is built from a list of measured and predicted phases of these elements, in the same method. Most of those were relaxed by a learned potential and then loosely by DFT, which in a few left the potential's cell as it was.", "The formation energy leaves out zero-point energy, which matters with so much hydrogen, and in our tests those of compounds rich in N–H bonds lay 0.06 to 0.19 eV per atom below their measured enthalpies.", "The cohesive energy is relative to free atoms, and not to free molecules.", "An organic compound can lie far above the hull and still keep, since its bonds change only over high barriers.", "The groups are judged by their atoms' distances, and leave out bonds to metals.", "A label such as C1 counts that element's sites, in the structure's order.", "The formation energy is relative to graphite, H₂ molecules, N₂ molecules and Cl₂ molecules.", "Our list of phases has no other structure of this formula, so none was compared.", "In a crystal of molecules, the gap in r²SCAN+rVV10 was typically 35 to 45% narrower than by G₀W₀ in our tests."], "values": {"formation_energy_eV_per_atom": -0.275, "energy_above_hull_meV_per_atom": 206, "cohesive_energy_eV_per_atom": 4.0, "band_gap_eV": 4.16, "gap_is_direct": false, "least_direct_gap_eV": 4.2, "density_g_per_cm3": 1.57, "volume_Å3_per_atom": 10.33, "magnetic_order": "none", "covalent_groups_of_non_metals_per_formula_unit": {"C3H9N5": 1}, "dimensions_of_bonding": 0, "is_polar": false, "nearest_neighbours_Å": {"H–N": 1.01, "C–H": 1.08, "C–N": 1.33, "H–Cl": 2.03}, "neighbours": {"C1 and C3": "2 N at 1.33 to 1.36 Å and 1 C at 1.38 to 1.40 Å", "C2": "1 H at 1.08 Å and 2 C at 1.38 and 1.40 Å (C–C–C 105°)", "H1, H2, H6, H7, H8 and H9": "1 N at 1.03 to 1.05 Å, facing 1 Cl at 2.03 to 2.19 Å (N–H···Cl 158 to 173°)", "H3": "1 C at 1.08 Å", "H4 and H5": "1 N at 1.01 Å, facing 1 Cl at 2.34 to 2.47 Å (N–H···Cl 134 to 160°)", "N1, N4 and N5": "1 H at 1.03 Å, 1 C at 1.36 Å and 1 N at 1.39 to 1.42 Å (C–N–N 107 to 116°)", "N2": "2 H at 1.01 Å (118° apart) and 1 C at 1.33 Å", "N3": "3 H (1 at 1.04 and 2 at 1.05 Å) and 1 N at 1.42 Å", "Cl1": "1 H at 2.03 Å", "Cl2": "2 H at 2.09 and 2.12 Å (114° apart)"}, "lowest_mixture_of_other_formulas": [{"formula": "NH4Cl", "space_group": "P-43m", "share_of_atoms": 0.632, "formation_energy_eV_per_atom": -0.706, "structure_is_from": "the Materials Project"}, {"formula": "C3H6N6", "space_group": "P2_1/c", "share_of_atoms": 0.132, "formation_energy_eV_per_atom": -0.23}, {"formula": "C", "share_of_atoms": 0.132}, {"formula": "N2", "space_group": "P4_2/mnm", "share_of_atoms": 0.105, "formation_energy_eV_per_atom": -0.047, "structure_is_from": "the Materials Project"}], "energy_above_that_mixture_meV_per_atom": 206}, "measured": ["Measured at an unlisted temperature: a = 5.155 Å, b = 6.913 Å, c = 11.867 Å, α = 74.96°, β = 80.75° and γ = 88.14° (Yang et al., Dalton Transactions, 2021; COD 7707286). The relaxed volume is 2.6% smaller. In the measured cell, the relaxed fractional coordinates put every atom but H within 0.07 Å of its measured place, and every H within 0.24 Å. A measured place of H is often rough, above all where it was found with X-rays, which hardly see H and put it too near the atom that it is bonded to.", "Measured: volume 10.61 Å³/atom (293 K, diffraction)."], "structure": {"cell": {"a": 5.133, "b": 6.851, "c": 11.676, "alpha": 75.16, "beta": 81.67, "gamma": 88.23}, "sites": [["C", "2i", 0.045, 0.2813, 0.3688], ["C", "2i", 0.2257, 0.1868, 0.2985], ["C", "2i", 0.4104, 0.3344, 0.2385], ["H", "2i", -0.0072, 0.5893, 0.3547], ["H", "2i", 0.1344, 0.8401, 0.928], ["H", "2i", 0.2192, 0.0321, 0.2943], ["H", "2i", 0.2392, 0.9309, 0.5637], ["H", "2i", 0.2945, 0.7138, 0.5134], ["H", "2i", 0.2863, 0.5475, 0.892], ["H", "2i", 0.3181, 0.9813, 0.8041], ["H", "2i", 0.4658, 0.8622, 0.9273], ["H", "2i", 0.4775, 0.6118, 0.2737], ["N", "2i", 0.1271, 0.4736, 0.3552], ["N", "2i", 0.1748, 0.7941, 0.5606], ["N", "2i", 0.32, 0.8527, 0.8749], ["N", "2i", 0.3405, 0.5132, 0.2639], ["N", "2i", 0.3545, 0.6784, 0.8301], ["Cl", "2i", 0.2247, 0.2325, 0.9728], ["Cl", "2i", 0.3139, 0.2045, 0.6404]], "relaxed_in": "r²SCAN+rVV10", "before_relaxation": {"source": "a measured one from the Crystallography Open Database", "space_group": "P-1", "cell": {"a": 5.155, "b": 6.913, "c": 11.867, "alpha": 74.96, "beta": 80.75, "gamma": 88.14}, "sites": [["C", "2i", 0.0411, 0.2774, 0.3663], ["C", "2i", 0.2258, 0.1844, 0.2975], ["C", "2i", 0.4111, 0.3308, 0.2384], ["H", "2i", 0.014, 0.5647, 0.3496], ["H", "2i", 0.1599, 0.8444, 0.9119], ["H", "2i", 0.2238, 0.0495, 0.2926], ["H", "2i", 0.2404, 0.9104, 0.5652], ["H", "2i", 0.2827, 0.7387, 0.5202], ["H", "2i", 0.2938, 0.5719, 0.8802], ["H", "2i", 0.3208, 0.9586, 0.8181], ["H", "2i", 0.4388, 0.8605, 0.9139], ["H", "2i", 0.4515, 0.5951, 0.2648], ["N", "2i", 0.1209, 0.4679, 0.3524], ["N", "2i", 0.1803, 0.7983, 0.5636], ["N", "2i", 0.3163, 0.8537, 0.8748], ["N", "2i", 0.3404, 0.5079, 0.2634], ["N", "2i", 0.3505, 0.6796, 0.8301], ["Cl", "2i", 0.2335, 0.2322, 0.9737], ["Cl", "2i", 0.3148, 0.2094, 0.6422]]}}, "notes_on_the_results": {"notes": ["DFT reaches this structure both by itself and after a learned potential has taken the relaxation's first steps. No distortion of lower symmetry was looked for, except any that an order of spins or orbitals brings, so the crystal may be unstable against one.", "The strongest bonds, judged by their lengths, form separate C₃H₉N₅ groups and single Cl atoms, and the shortest contact between those is H–Cl at 2.03 Å. Between atoms other than H it is N–Cl at 3.07 Å.", "The relaxed crystal is itself among the listed phases, and the Materials Project or the COD lists a sample in its space group.", "No moments survive from a start with parallel spins.", "The band gap is indirect, from the zone-boundary point k = (0.5, 0, 0) to the zone-boundary point k = (0.5, 0.5, 0.5). The least direct gap lies at a point near k = (0.49, 0.22, 0.28). Here k is in the reciprocal axes of the conventional cell."]}, "run_times": {"relaxation_and_ground_state": ["The learned potential PET-MAD, first guess at the structure, which DFT may not use (38 atoms): 26 s on 4 vCPUs (AMD EPYC).", "r²SCAN+rVV10 single point, 2 runs (38 atoms, 30 k-points, spin-polarised): 10 s each on 16 vCPUs (AMD EPYC).", "r²SCAN+rVV10 relaxation, 4 runs (38 atoms): from 13 s (20 k-points, 7 steps) to 23 s (30 k-points, 12 steps) on 16 vCPUs (AMD EPYC), summing to 66 s.", "r²SCAN+rVV10 single point with band energies, 3 runs (38 atoms, 30 k-points): from 4 s (bands at 15 k-points) to 19 s (bands at 108 k-points) on 16 vCPUs (AMD EPYC), summing to 29 s.", "Together these used 32 vCPU-minutes."]}}